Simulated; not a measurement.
{"formula": "CaRhF6", "space_group": "R-3", "property": "relaxed structure and formation energy", "method": {"name": "r²SCAN", "program": "dft", "known_error": "On oxides and halides in our tests, it missed measured formation enthalpies by 0.07 eV per atom and volumes by 1% on average. Its competing phases and elements may have used any of our builds. Put on one zero, their energies agreed within 0.13 meV per atom in nine of ten, but about one magnetic run in fifty ended in another state."}, "notes": ["A learned potential took the relaxation's first steps, and DFT finished it. No distortion of lower symmetry was looked for, except any that an order of spins or orbitals brings, so the crystal may be unstable against one.", "The hull is built from a list of measured and predicted phases of these elements, in the same method. Most of those were relaxed by a learned potential and then loosely by DFT, which in a few left the potential's cell as it was.", "In our tests the cohesive energies of 22 transition metals missed by 0.4 eV per atom on average, and a compound carries its elements' errors in proportion.", "The formation energy is relative to fcc Ca, fcc Rh and F₂ molecules.", "The calculation leaves out spin–orbit coupling, which is strong on Rh, and can change or remove the moments, and with them the order and any gap.", "r²SCAN can choose the wrong magnetic order, or give one to a crystal that really has none."], "caution": "Some of these results are doubtful; see the notes after them.", "values": {"formation_energy_eV_per_atom": -2.672, "energy_above_hull_meV_per_atom": 0, "cohesive_energy_eV_per_atom": 4.27, "band_gap_eV": 0.37, "gap_is_direct": false, "least_direct_gap_eV": 0.51, "density_g_per_cm3": 3.67, "volume_Å3_per_atom": 14.55, "magnetic_order": "ferromagnetic", "kind_of_order_is_decided_in_this_method": false, "net_moment_μB_per_formula_unit": 1.0, "dimensions_of_bonding": 3, "is_polar": false, "nearest_neighbours_Å": {"Rh–F": 1.91, "Ca–F": 2.26}, "neighbours": {"Ca": "6 F at 2.26 Å [CaF₆ octahedron]", "Rh": "6 F at 1.91 Å [RhF₆ octahedron]", "F": "1 Rh at 1.91 Å and 1 Ca at 2.26 Å"}, "shortest_distances_of_other_pairs_Å": {"Ca–Rh": 3.89}, "lowest_mixture_of_other_formulas": [{"formula": "Ca2RhF8", "space_group": "C2/m", "share_of_atoms": 0.458, "formation_energy_eV_per_atom": -3.094, "structure_is_from": "Alexandria"}, {"formula": "CaRhF7", "space_group": "P-1", "share_of_atoms": 0.375, "formation_energy_eV_per_atom": -2.462, "structure_is_from": "our own calculations"}, {"formula": "RhF3", "space_group": "R-3c", "share_of_atoms": 0.167, "formation_energy_eV_per_atom": -1.811, "structure_is_from": "the Materials Project"}], "energy_above_that_mixture_meV_per_atom": -29}, "structure": {"cell": {"a": 5.248, "c": 14.638}, "sites": [["Ca", "3a", 0, 0, 0], ["Rh", "3b", 0, 0, 0.5], ["F", "18f", -0.0038, 0.2933, 0.4232]], "relaxed_in": "r²SCAN", "before_relaxation": {"source": "a calculated one from the Materials Project", "space_group": "R-3", "cell": {"a": 5.214, "c": 14.594}, "sites": [["Ca", "3a", 0, 0, 0], ["Rh", "3b", 0, 0, 0.5], ["F", "18f", 0.0054, 0.3003, 0.4228]]}}, "notes_on_the_results": {"notes": ["The lowest orders that were compared lie within 1 meV per magnetic atom of each other, so in this method the crystal would order only below about 10 K, if at all, unless other pairs of spins couple more strongly.", "Through its 6 F, Ca shares corners with 6 Rh. Through its 6 F, Rh shares corners with 6 Ca.", "Learned potentials relaxed some other structures of this formula and put them higher, and DFT didn't calculate them, so one may still be lower. The nearest is in space group R-3m, and is estimated to lie about 55 meV per atom higher.", "The relaxed crystal is itself among the listed phases, one from the Materials Project, and the Materials Project or the COD lists a sample in its space group.", "The magnetic order is undecided, since the lowest states are too close to rank with confidence.", "The gap depends on the order: in r²SCAN and on the same k-points, another state, with opposed spins and no net moment, has a gap that is 0.12 eV wider.", "The band gap is indirect, from the zone-boundary point k = (0.5, 0, 0.5) to Γ. Both edges of the gap belong to the minority spin. The least direct gap within one spin lies at the zone-boundary point k = (0.5, 0, 0.5). Here k is in the reciprocal axes of the conventional cell.", "Without a U, the gap in r²SCAN of a compound with moments on an open d shell can be several times too narrow."]}, "run_times": {"relaxation_and_ground_state": ["r²SCAN single point, 7 runs: from 6 s (8 atoms, 196 k-points, light settings) to 13 s (8 atoms, 7×7×7 k-mesh, spin-polarised) on 4 vCPUs (AMD EPYC), summing to 68 s.", "r²SCAN single point, 3 runs (16 atoms, spin-polarised): from 9 s (100 k-points, light settings) to 16 s (200 k-points) on 16 vCPUs (AMD EPYC), summing to 34 s.", "r²SCAN relaxation (8 atoms, 196 k-points, spin-polarised, 7 steps): 11 s on 16 vCPUs (AMD EPYC).", "r²SCAN single point with band energies (8 atoms, 400 k-points, bands at 172 k-points, spin-polarised): 12 s on 16 vCPUs (AMD EPYC).", "r²SCAN single point with band energies (8 atoms, 400 k-points, bands at 14 k-points, spin-polarised): 17 s on 4 vCPUs (AMD EPYC).", "Together these used 21 vCPU-minutes."]}}